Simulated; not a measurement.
{"what": "The least recoil energy that knocks GaF₂ off a surface, as in sputtering and in the ion step of plasma atomic layer etching", "surface": "a rearranged form of amorphous InGaZnO₄ with OH, then modified (added HF: 8 in the cell, or 6.9 per nm²)", "kick": "It's given to the group GaF₂, led by its Ga, along the outward normal. All its atoms get the same velocity, whereas a real collision usually hits one. Of a recoil of the Ga alone, only 65% would be the motion of the group as a whole, so its threshold could be quite different.", "series": "Other records change the material, its ending, the modifier, its coverage, the kicked atoms or the angle.", "method": "Born–Oppenheimer molecular dynamics in plane-wave PAW DFT, with r²SCAN in VASP, a cutoff of 400 eV and no dipole correction. It has Γ alone, Gaussian smearing of 0.08 eV, whose free energy it follows, and the PAW files F, Ga_d, H, In_d, O and Zn.", "search": "The kicked atoms are given one common velocity, and the rest start still, at 0 K. Velocity Verlet moves them on VASP's forces, with no thermostat and a time step that keeps each move under about 0.1 Å. As bonds stretch, the electrons are solved again from spin-polarised starts, and a lower state is taken. A trial near the threshold then goes back to about where that state became the lower. The energy that it still gains is added to the outward motion of the kicked atoms and their ligands. A trial ends once the leading atom has turned back, or has come clear, with whatever it carries, by 2.5 Å more than the covalent radii's sum and at least 4 Å, or by 0.8 Å less once it's over the whole slab and pulled by under 0.2 eV/Å. One that does neither in 1.6 ps or 700 steps, or that nears the slab's next image, counts as not leaving. One that is clear counts as leaving if it has energy to spare. That is its kinetic energy along the normal, less the binding that remains and the numerical drift of the total energy, of which a hot molecule, or one with atoms that weren't kicked, is charged only its rise's share. The binding comes from the slab and the fragment calculated apart, each neutral and as it stands. Kicks are tried until one that takes it off and one that doesn't lie within 6%. That assumes that a stronger kick never does less, which can fail where the atom runs into others or can take them with it. Where that seemed likely, a weaker kick was tried too.", "limits": "This is one site and one direction, and counts only the first flight. What leaves is taken to be neutral, and the electrons stay in their lowest state that was found. Their total spin is free to change, which a real flight may be too quick for, and would then cost more. There are no vibrations, which would spread the threshold, and no spin–orbit coupling, which would lower it for a heavy open-shell atom. It isn't the ion energy at which sputtering begins, since an ion passes on only part of its energy, and that has to be turned outwards.", "check_against_measurements": "Three thresholds in r²SCAN were checked against electron-beam damage. A threshold's largest part is the energy to free an atom, which was checked by 24 elements' cohesive energies, without zero-point or spin–orbit terms. In r²SCAN those are a mean of 0.36 eV (6%) off, and the differences between elements 0.51 eV (25%), of which 94% have the right sign. The three thresholds meet the marks that were set beforehand, and those differences miss theirs, of 20%. Neither check has a surface of this sort, so it's unchecked.", "slab": "Ga₁₂In₁₂Zn₁₂F₈H₂₂O₅₅, over 116 Å². The slab was cut from a glass that the learned potential PET-MAD-S 1.6 quenched from the melt, and that r²SCAN+rVV10 relaxed to zero stress. Its lower part is held, and carries three split water molecules. That potential placed the water, and annealed the slab, and r²SCAN+rVV10 then chose among several forms. This is one patch of 1.2 nm² of one glass, whose sites differ from each other and from other patches'. All that, and any count in its name, describes the surface as it was first made. A further search with nothing added, on learned potentials and then in DFT, found a rearranged form, which is the start here. Its energy against the first, in eV a cell, is -0.44 in r²SCAN+rVV10, -0.20 in RPBE and -0.43 in rev-vdW-DF2. Back bonds broken: 3 Ga–O, 2 In–O and 1 Zn–O. New ones: 2 In–O, 1 Ga–O and 1 Zn–O. A real surface needn't have this form. The modified layer is the lowest, in r²SCAN+rVV10 in our DFT code, of those that learned potentials proposed after 13,373 trial structures. A plasma leaves a layer that is less ordered, and often thicker. Its lattice is r²SCAN+rVV10's, from our DFT code. Its free atoms were relaxed in r²SCAN in VASP, to a largest force of 0.04 eV/Å.", "threshold_in_r²SCAN": {"eV": 11.5, "between_eV": [11.3, 11.92], "found": "where the spare energy vanishes, by interpolation", "the_Ga_leaves_just_above_it_as": "GaF₂", "ratio_to_the_frozen_removal_energy": 1.65}, "the_kicked_atoms": {"about": "In r²SCAN, before the kick. Bonds are judged by distance, up to 1.25 times the covalent radii's sum, but none is counted between a compound's cations, and only one for an H on a non-metal. Bader's charges scatter by about 0.1 e between like atoms.", "kicked_mass_Da": 107.7, "depth_of_the_Ga_under_the_highest_atom_Å": 1.08, "bonds_to_the_rest_Å": {"Ga–O": [1.83, 1.85]}, "bonds_within_the_group_Å": {"Ga–F": [1.78, 1.8]}, "Bader_charges_e": {"the_kicked_Ga": 1.99, "the_whole_group": 0.51, "mean_of_the_atoms_that_hold_it": {"O": -1.31}}, "the_slab's_gap_on_these_k_points_eV": 2.1}, "frozen_removal_energy": {"about": "The energy to take the kicked atoms far away with every atom frozen, theirs and the slab's, as single points on the r²SCAN structure. The slab and the free atoms are each neutral, and each the lowest that a few starting spins led to. The other methods start from r²SCAN's electronic states, and only rVV10 has long-range dispersion. Nothing relaxes, so it's more than a desorption energy.", "eV": {"r²SCAN": 6.97, "r²SCAN+rVV10": 7.22, "PBEsol": 6.82, "RPBE": 5.52, "HSE06": 7.03}, "the_methods": "agree that it costs energy", "spread_eV": 1.7, "spread_%_of_r²SCAN's": 24.4, "moments_in_r²SCAN_μB": {"free GaF₂": 1, "the slab that is left": 1.0}}, "trials_in_r²SCAN": [{"kick_eV": 10.06, "outcome": "the Ga turned back", "after_fs": 165, "steps_calculated": 110, "highest_rise_of_the_group's_centre_Å": 2.34, "drift_of_the_total_energy_%_of_the_kick": 3.7}, {"kick_eV": 11.3, "outcome": "GaF₂ comes clear, but would fall back", "after_fs": 216, "steps_calculated": 144, "highest_rise_of_the_group's_centre_Å": 3.11, "kinetic_energy_along_the_normal_eV": 0.0, "binding_that_remains_eV": 0.24, "spare_eV": -0.29, "gained_by_changes_of_spin_state_eV": 0.03, "drift_of_the_total_energy_%_of_the_kick": 2.0}, {"kick_eV": 11.92, "outcome": "GaF₂ leaves", "after_fs": 157, "steps_calculated": 109, "highest_rise_of_the_group's_centre_Å": 3.59, "kinetic_energy_along_the_normal_eV": 0.9, "binding_that_remains_eV": 0.16, "spare_eV": 0.68, "gained_by_changes_of_spin_state_eV": 0.03, "drift_of_the_total_energy_%_of_the_kick": 1.5}, {"kick_eV": 12.58, "outcome": "GaF₂ leaves", "after_fs": 132, "steps_calculated": 92, "highest_rise_of_the_group's_centre_Å": 3.59, "kinetic_energy_along_the_normal_eV": 1.85, "binding_that_remains_eV": 0.19, "spare_eV": 1.58, "gained_by_changes_of_spin_state_eV": 0.04, "drift_of_the_total_energy_%_of_the_kick": 1.5}], "the_slowest_flight_that_left": {"about": "In r²SCAN, after the kick of 11.92 eV. The rise, the kinetic energy and the pull are along the normal, for the centre of mass of the kicked atoms with any ligands that hung on them, less any that have broken away. Their moment is that within the PAW spheres, which hold only part of it.", "columns": ["fs", "rise_Å", "kinetic_energy_eV", "the_cell's_potential_energy_eV", "pull_back_eV_per_Å", "moment_μB"], "rows": [[11.8, 0.53, 10.34, 1.41, 4.76, 0.0], [23.8, 1.02, 7.87, 3.3, 5.28, 0.0], [38.8, 1.53, 5.26, 5.43, 4.85, 0.0], [56.8, 2.01, 3.09, 6.98, 3.96, 0.0], [82.3, 2.52, 1.59, 8.34, 1.95, 0.0], [113.8, 3.0, 1.15, 8.96, 0.57, 0.51], [151.3, 3.51, 0.92, 9.41, 0.21, 0.57]], "hardest_pull_eV_per_Å": 5.28, "at_a_rise_of_Å": 1.02, "as_GaF₂_comes_clear": {"angle_from_the_normal_deg": 16, "kinetic_energy_of_its_sideways_motion_eV": 0.07, "kinetic_energy_of_its_rotation_and_vibration_eV": 0.05, "kinetic_energy_of_the_slab_eV": 1.71, "largest_move_of_an_atom_of_the_slab_Å": 1.05}}, "tests_of_the_method": {"The frozen removal energy in r²SCAN on a shifted 2×2 mesh": {"eV": 6.98, "difference_eV": 0.01, "difference_%": 0.2}}, "structure": {"about": "In Å, with atoms counted from 0.", "cell": [[10.829, 0.0, 0.0], [0.318, 10.751, 0.0], [0.0, 0.0, 26.6]], "symbols": ["O", "O", "Zn", "Zn", "O", "In", "In", "O", "O", "O", "Zn", "O", "O", "In", "Ga", "Ga", "O", "O", "O", "O", "O", "Zn", "O", "In", "In", "O", "O", "O", "O", "In", "O", "In", "Zn", "O", "Ga", "Zn", "In", "O", "Zn", "O", "O", "H", "H", "O", "H", "H", "O", "H", "H", "O", "O", "Zn", "O", "Ga", "O", "O", "O", "Ga", "Ga", "In", "In", "In", "Ga", "O", "Ga", "O", "O", "O", "O", "O", "Ga", "Ga", "O", "O", "O", "In", "O", "O", "O", "Ga", "O", "O", "O", "Zn", "O", "O", "O", "O", "O", "Zn", "Zn", "O", "O", "O", "Ga", "O", "F", "Zn", "H", "H", "H", "H", "H", "H", "H", "H", "H", "F", "H", "H", "F", "H", "F", "F", "H", "F", "H", "F", "H", "H", "F"], "positions": [[8.868, 9.608, 3.05], [4.489, 2.702, 5.114], [3.717, 7.121, 3.902], [6.086, 3.032, 4.03], [6.423, 4.947, 3.963], [3.377, 4.463, 5.578], [2.622, 1.39, 5.402], [1.716, 3.176, 5.243], [3.888, 10.652, 4.162], [0.259, 7.92, 5.051], [0.766, 6.134, 4.088], [2.601, 5.678, 4.016], [10.501, 5.272, 5.447], [7.698, 0.346, 4.124], [4.83, 9.322, 5.173], [9.493, 8.29, 4.071], [5.386, 7.717, 4.442], [3.435, 8.628, 6.243], [8.09, 4.944, 6.619], [6.345, 10.305, 5.376], [8.415, 7.617, 5.45], [1.709, 9.127, 5.236], [9.246, 10.39, 5.787], [6.727, 6.307, 5.645], [10.23, 7.105, 6.838], [7.258, 2.042, 5.269], [2.184, 5.177, 7.183], [3.678, 0.929, 7.12], [9.913, 2.411, 6.734], [0.573, 3.853, 6.89], [4.987, 5.459, 6.582], [7.68, 9.351, 6.783], [4.381, 7.154, 7.381], [0.994, 0.127, 5.881], [10.218, 0.599, 6.681], [8.079, 2.971, 6.749], [5.629, 1.426, 6.6], [6.286, 7.765, 7.385], [2.419, 8.978, 7.968], [6.467, 2.804, 7.964], [10.09, 6.826, 2.95], [9.985, 6.903, 2.0], [9.552, 5.044, 5.396], [6.706, 1.677, 2.732], [6.159, 1.301, 2.038], [6.772, 5.285, 3.134], [2.513, 8.651, 3.381], [1.832, 8.44, 2.737], [3.297, 10.146, 3.561], [7.125, 5.633, 9.258], [6.719, 0.153, 8.012], [5.739, 4.572, 8.194], [1.4, 2.298, 8.28], [2.857, 1.276, 8.767], [9.87, 0.315, 8.574], [3.585, 1.901, 10.419], [8.852, 3.103, 9.102], [8.814, 4.93, 8.746], [7.119, 7.472, 9.044], [7.447, 1.499, 9.413], [2.001, 2.75, 11.967], [10.616, 2.135, 9.605], [4.633, 3.419, 10.693], [0.716, 1.065, 11.368], [7.647, 4.581, 11.471], [6.272, 0.527, 11.035], [8.148, 3.531, 12.974], [3.727, 3.967, 12.251], [6.454, 3.212, 10.947], [6.144, 8.3, 10.365], [7.354, 7.097, 13.617], [7.009, 9.467, 11.52], [8.342, 11.261, 13.665], [5.593, 9.75, 12.908], [2.76, 1.682, 13.649], [2.261, 5.444, 9.212], [0.532, 8.562, 7.82], [3.312, 7.392, 8.942], [10.48, 5.469, 8.192], [10.166, 9.265, 9.114], [8.774, 8.136, 8.359], [2.683, 10.344, 9.25], [4.196, 4.605, 9.397], [4.232, 7.855, 10.573], [2.282, 10.054, 14.078], [6.664, 5.853, 12.439], [8.101, 8.471, 12.663], [10.553, 6.657, 12.906], [0.961, 3.866, 10.475], [10.033, 8.446, 12.294], [1.717, 9.974, 10.831], [9.198, 5.254, 10.768], [11.032, 8.799, 10.682], [0.427, 3.927, 12.987], [0.051, 5.262, 11.582], [1.336, 6.412, 10.802], [4.362, 6.451, 11.911], [7.079, 1.92, 12.564], [5.309, 0.695, 10.963], [2.456, 0.72, 13.831], [5.577, 9.095, 13.651], [5.701, 6.082, 12.183], [9.23, 10.821, 13.515], [-0.01, 0.833, 11.986], [2.683, 9.455, 13.418], [1.002, 7.342, 10.664], [3.729, 4.952, 12.29], [5.385, 1.473, 13.491], [9.097, 3.386, 13.112], [3.751, 1.717, 13.673], [3.097, 8.957, 11.759], [1.314, 10.012, 13.93], [10.561, 10.128, 13.233], [8.544, 9.769, 10.39], [5.58, 10.699, 13.241], [8.571, 6.368, 14.7], [7.916, 10.856, 14.429], [8.84, 1.482, 11.102], [0.566, 4.287, 13.874], [9.995, 6.405, 13.667], [5.964, 7.79, 14.533]], "held_atoms": [0, 1, 2, 3, 4, 5, 6, 7, 8, 9, 10, 11, 12, 13, 14, 15, 16, 17, 18, 19, 20, 21, 22, 23, 24, 25, 26, 27, 28, 29, 30, 31, 32, 33, 34, 35, 36, 37, 38, 39, 40, 41, 42, 43, 44, 45, 46, 47, 48], "kicked_atoms": [70, 115, 120], "direction_of_the_kick": [0, 0, 1], "moves_of_over_0.2_Å_by_the_end_of_the_trial_at_11.92_eV": {"O 49": [0.0, 0.17, -0.12], "Ga 57": [-0.1, 0.0, 0.44], "Ga 58": [-0.03, 0.2, 0.19], "Ga 62": [0.09, 0.2, 0.17], "Ga 64": [0.08, -0.01, 0.92], "O 65": [0.14, -0.16, 0.25], "O 66": [0.39, -0.32, 0.41], "O 67": [-0.15, 0.16, -0.01], "O 68": [0.0, 0.18, 0.59], "O 69": [-0.08, -0.06, 0.29], "Ga 70": [0.3, 0.29, 3.73], "Ga 71": [-0.17, -0.31, 0.6], "O 72": [0.06, 0.05, 0.43], "O 73": [-0.34, 0.15, 0.22], "O 78": [-0.27, -0.02, 0.02], "Zn 83": [0.06, -0.26, 0.2], "O 84": [0.2, -0.01, -0.05], "O 85": [0.53, 0.14, 0.88], "O 86": [-0.19, 0.4, 0.89], "O 87": [-0.45, 0.0, 0.03], "Zn 89": [-0.21, 0.13, 0.44], "O 91": [-0.26, -0.22, 0.32], "Ga 94": [-0.22, 0.04, 0.0], "F 96": [0.3, -0.11, 0.32], "H 98": [0.16, -0.13, 0.2], "H 100": [-0.39, 0.44, 0.37], "H 101": [0.61, 0.21, 0.82], "H 102": [0.13, 0.48, 0.37], "H 104": [0.22, 0.08, -0.12], "H 106": [0.04, 0.13, 0.15], "H 108": [0.4, -0.18, 0.1], "H 111": [0.2, -0.05, -0.05], "F 113": [-0.16, -0.67, 0.56], "H 114": [-0.21, 0.23, 0.03], "F 115": [0.49, 0.21, 3.37], "H 116": [0.24, -0.52, -0.3], "F 117": [0.11, -0.27, -0.1], "H 118": [0.05, 0.2, -0.09], "H 119": [-0.64, -0.04, -0.18], "F 120": [0.12, 0.29, 3.29]}}, "run_times": ["r²SCAN relaxation in VASP (121 atoms): 1,158 s on 32 vCPUs (AMD EPYC).", "single point in VASP (r²SCAN), 7 runs (118 to 121 atoms): 155 to 3,240 s each on 32 vCPUs (AMD EPYC, Intel Xeon).", "single points of a free atom or molecule in VASP, in several spin states (r²SCAN), 4 runs (3 atoms): 74 to 105 s each on 16 vCPUs (AMD EPYC, Intel Xeon).", "a leg of a r²SCAN trajectory in VASP, 11 runs (121 atoms): 1,446 to 5,712 s each on 32 vCPUs (AMD EPYC, Intel Xeon).", "single points in VASP (r²SCAN, r²SCAN+rVV10, PBEsol, RPBE), 2 runs (118 to 121 atoms): 227 to 665 s each on 32 vCPUs (AMD EPYC).", "single points of a free atom or molecule in VASP, in several spin states (r²SCAN, r²SCAN+rVV10, PBEsol, RPBE) (3 atoms): 84 s on 16 vCPUs (Intel Xeon).", "r²SCAN single point in VASP, with Bader's charges by critic2 (121 atoms): 127 s on 32 vCPUs (AMD EPYC).", "single points in VASP (r²SCAN, HSE06), 2 runs (118 to 121 atoms): 817 to 1,236 s each on 32 vCPUs (AMD EPYC).", "single points of a free atom or molecule in VASP, in several spin states (r²SCAN, HSE06) (3 atoms): 95 s on 16 vCPUs (AMD EPYC)."]}